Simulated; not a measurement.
{"formula": "Ba2VO4", "space_group": "P2_1/c", "property": "vacancy", "of": {"defect": "Ba vacancy", "site": ["Ba", "4e", 0.3155, 0.6565, 0.5751], "charge": 0}, "method": {"name": "r²SCAN+U (U = 1 eV on V) supercell, relaxed in a fixed cell", "program": "dft"}, "notes": ["It is in a ferromagnetic supercell of 112 atoms that repeats every 12.9 Å.", "In the compound the chemical potential of Ba is at most its element's, and wherever it is lower, the vacancy costs less by as much.", "Only the neutral defect was calculated, though in a crystal with a gap a charged one may cost less.", "An element's sites are numbered in the order in which the structure lists them.", "The remaining notes are on the crystal's structure and ground state.", "r²SCAN+U can choose the wrong magnetic order, or give one to a crystal that really has none.", "A U can give moments to a compound with one d electron that really has none, as it does the metal SrVO₃, and VO₂, whose ions really pair."], "caution": "The crystal's structure or ground state is in some doubt; see the notes after the results.", "structure": {"cell": {"a": 6.129, "b": 7.689, "c": 11.644, "beta": 117.86}, "sites": [["Ba", "4e", 0.0265, 0.0043, 0.3029], ["Ba", "4e", 0.3155, 0.6565, 0.5751], ["V", "4e", 0.3401, 0.2193, 0.5816], ["O", "4e", 0.1421, 0.178, 0.1353], ["O", "4e", 0.2468, 0.174, 0.9268], ["O", "4e", 0.2904, 0.5078, 0.0824], ["O", "4e", 0.3358, 0.7406, 0.3314]], "relaxed_in": "r²SCAN+U (U = 1 eV on V)", "starting_structure": "a calculated one from the Materials Project"}, "values": {"formation_energy_with_its_atom_put_in_its_element_eV": 2.47, "element_as": "bcc Ba (space group Im-3m)", "change_of_net_moment_muB": -2.0}, "ground_state": {"method": "r²SCAN+U", "program": "dft", "energy_above_hull_meV_per_atom": 0, "magnetic_order": "ferromagnetic", "kind_of_order_is_decided_in_this_method": false}, "notes_on_the_results": {"notes": ["Of the sites that DFT relaxed, the cheapest is Ba2.", "Relaxing moves the nearest atoms: 7 O by 0.14 to 0.48 Å outwards. The distances that shorten by 0.4 Å or more, to under 3.6 Å, are 1 Ba–O from 3.44 to 2.86 Å, 1 Ba–O from 3.68 to 3.23 Å and 1 O–O from 3.73 to 3.33 Å.", "The crystal's gap in r²SCAN+U is 1.02 eV, and the vacancy leaves no level deep in it, and no free electrons or holes. Its empty levels lie down to about 0.2 eV under the conduction band.", "If Ba's charge in the crystal is +2, as was assumed, its vacancy leaves two holes. A U can hold them on single atoms, so relaxations were started with them on chosen atoms, and with none chosen. In the lowest, they go mainly to 1 V at 3.7 Å and 1 V at 4.3 Å from the empty site. The moment within those atoms' spheres is 0.0 μB, against 0.7 in the crystal. Of the four starts, one ended in that state. The start on 1 V at 3.4 Å and 1 V at 3.5 Å ended with them on 1 V at 3.5 Å and 1 V at 3.7 Å, 0.05 eV higher. The start on 1 V at 4.3 Å and 1 V at 6.5 Å ended with them on 1 V at 4.3 Å and 1 V at 6.5 Å, 0.14 eV higher. The start with none chosen ended with them partly on 1 V at 3.5 Å, 5.72 eV higher. No start put a lone hole on a single anion. Other placements may be lower.", "A learned potential (PET-OMat) gave DFT its first guesses. It also pushed the atoms around this vacancy to look for other minima, and found five low ones. None of those led DFT to a clearly lower form. Two further starting structures for DFT, on one of the sites, had a new bond between two of the vacancy's anions. One of those gave the lowest form, though those anions moved apart again. Such a starting structure might lower another site too. Also relaxed: Ba2 from its first guess, 0.06 eV higher (its largest move is O's 0.45 Å and its shortest new contact is Ba–O at 2.89 Å); Ba2 from a pushed guess, 0.10 eV higher (its largest move is O's 0.38 Å and its shortest new contact is Ba–O at 3.03 Å); Ba2 from another pushed guess, 0.14 eV higher (its largest move is O's 0.47 Å and its shortest new contact is Ba–O at 2.85 Å); Ba1, 0.98 eV higher.", "The remaining notes are on the crystal's structure and ground state.", "The lowest calculated mixture of competing phases rests on the fitted energy of V, with which that metal's compounds are usually off by 0.1 eV for each of its atoms, and seldom by over 0.3. Alloys and other metal-rich compounds of V are left out in r²SCAN+U, and one of them might lower the mixture.", "The magnetic order is undecided, since the lowest states are too close to rank with confidence.", "The gap depends on the order: in r²SCAN+U and on the same k-points, another state, with opposed spins and no net moment, has a gap that is 0.11 eV wider."]}, "run_times": {"this_property": ["The learned potential PET-OMat, relaxations of a supercell with a vacancy (111 atoms, 2 defect positions): 5.4 min on 16 vCPUs (AMD EPYC).", "r²SCAN+U relaxation in a fixed cell, 31 runs (4 k-points, spin-polarised): from 4.2 min (112 atoms, 6 steps) to 23 min (111 atoms, 31 steps) on 16 vCPUs, summing to 4.9 h.", "r²SCAN+U single point (28 atoms, 16 k-points, spin-polarised): 26 s on 4 vCPUs (AMD EPYC).", "r²SCAN+U single point, 9 runs (spin-polarised): from 23 s (28 atoms, 48 k-points) to 4.3 min (111 atoms, 12 k-points) on 16 vCPUs (AMD EPYC), summing to 30 min.", "Together these used 88 vCPU-hours.", "Its runs, timed or not, include those on the perfect crystal, but not any shared ones behind its element's energy."]}}